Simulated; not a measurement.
{"formula": "LiAc2USe6", "space_group": "R3", "property": "refractive index and optical absorption", "method": {"name": "r²SCAN+rVV10 by independent particles, moved to HSE06's gap, without excitons, local fields, phonons or spin–orbit coupling", "program": "dft", "known_error": "We have no test on magnets, and in our tests on 54 other crystals with direct gaps over 1.2 eV, it missed the refractive index measured below the gap by 3% on average."}, "notes": ["In a magnet one shift for all transitions is crude, and those within an ion's own shell, which colour many such crystals, are missing. With uranium, spin–orbit coupling could lower the edge by anything from almost nothing to about 1.2 eV, and no value from this spectrum is corrected for that. If p, d or f levels of uranium form a band edge, spin–orbit coupling mixes them, which can brighten a weak or forbidden transition, though not one that parity forbids. r²SCAN+rVV10 misplaces the f levels of uranium, so the transitions from or to them are unreliable.", "Spin–orbit coupling, which is left out, splits a partly filled f shell, and may change the gap and this spectrum markedly.", "The onsets share the error of HSE06's gap. We have no test on such magnets, and in our tests on four magnetic dioxides of actinides HSE06 missed the measured gap by 0.3 eV on average.", "The remaining notes are on the crystal's structure and ground state.", "A partly filled 5f shell has several states in r²SCAN, and a calculation can end in one that is up to 0.1 eV per atom above the lowest, with another gap and another ranking of the magnetic orders.", "The ground state's moments on uranium are the spins alone, without the orbital moments that spin–orbit coupling brings. The real moments on uranium, and their order, may be quite different, or they may vanish.", "r²SCAN puts the filled 5f levels of uranium too high and the empty ones too low, so the real gap may be much wider than r²SCAN's.", "With spin–orbit coupling a gap in r²SCAN+rVV10 is usually too narrow, so it needn't be nearer the real one than the gap without.", "r²SCAN+rVV10 can choose the wrong magnetic order, or give one to a crystal that really has none."], "caution": "The crystal's structure or ground state is in some doubt; see the notes after the results.", "values": {"refractive_index_at_long_wavelengths": 2.61, "electronic_permittivity": 6.82, "refractive_index_at_589_nm": 2.85, "refractive_index_at_589_nm_by_polarisation": {"across c": 2.87, "along c": 2.82}, "birefringence_at_long_wavelengths": 0.049, "birefringence_at_589_nm": 0.049, "abbe_number": null, "onset_of_direct_absorption_at_1_per_μm_eV": 2.62, "onset_above_band_gap_eV": 0.29, "onset_of_direct_absorption_at_10_per_μm_eV": 2.83, "direct_absorption_at_589_nm_per_μm": 0, "efficiency_of_an_ideal_solar_cell_0.5_μm_thick_by_direct_absorption_percent": 9.5}, "structure": {"cell": {"a": 7.472, "c": 17.414}, "sites": [["Li", "3a", 0, 0, 0], ["Ac", "3a", 0, 0, 0.226], ["Ac", "3a", 0, 0, 0.7395], ["U", "3a", 0, 0, 0.5046], ["Se", "9b", 0.0095, 0.4137, 0.756], ["Se", "9b", 0.0094, 0.6005, 0.2618]], "relaxed_in": "r²SCAN+rVV10", "starting_structure": "a calculated one from the Alexandria database"}, "ground_state": {"method": "r²SCAN+rVV10", "program": "dft", "energy_above_hull_meV_per_atom": 94, "magnetic_order": "antiferromagnetic"}, "notes_on_the_results": {"notes": ["Every transition is moved up by 0.94 eV, which makes the least direct gap 2.34 eV, as in HSE06. That is also its band gap, to within 0.02 eV.", "The transition across r²SCAN+rVV10's least direct gap is forbidden or nearly so: its Kane energy 2|p|²/m is under 0.01 eV. The first transition at that point whose mean Kane energy is 1 eV or more lies 2.69 eV higher.", "The polarisations' onsets lie close together: their spread, from where one reaches 1 per μm to where all do, is 0.01 eV.", "Up to 9 eV, the mean ε₂, smoothed by 0.1 eV, has peaks of 6.0 at 3.8 eV and 10 at 5.6 eV.", "The mean index rises by 0.3080 from 656 to 486 nm, for an Abbe number of 6.0, which doesn't count, since the crystal absorbs at or near those wavelengths.", "Sunlight (AM1.5G) offers 8.5 mA/cm² above the band gap of 2.33 eV, of which a film 500 nm thick on a mirror, with no reflection at its front, absorbs 5.1. With only the radiative loss of a perfect absorber with that gap, a film's efficiency would be 9.5%.", "The remaining notes are on the crystal's structure and ground state.", "The ground state's band edges weren't searched for again with spin–orbit coupling, so its gap with that may be too wide."]}, "run_times": {"this_property": ["HSE06 single point with band energies, 2 runs (20 atoms, 16 k-points, bands at 1 k-point, spin-polarised): 7.7 to 9.6 min each on 32 vCPUs (Intel Xeon).", "PBEsol+U single point, 2 runs (20 atoms, 4 k-points, spin-polarised): 14 to 42 s each on 4 vCPUs (Intel Xeon).", "PBEsol+U search for the lowest filling of the orbitals (20 atoms, 4 k-points, spin-polarised, light settings): 31 s on 4 vCPUs (Intel Xeon).", "r²SCAN+rVV10 single point with independent-particle optics, 2 runs (20 atoms, 81 k-points, spin-polarised): 2.1 min (1 k-point for the optics, 103 empty bands) and 73 min (172 empty bands, k·p interpolation between the k-points) on 16 vCPUs (Intel Xeon).", "Together these used 29 vCPU-hours."]}}